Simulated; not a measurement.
{"series": "Guests making the same hops into vacancies of amorphous TaC, in which only the guest changes", "guest": "Hf", "host": "amorphous TaC", "what": "One Hf atom on a site of Ta, hopping into a vacancy of that site's element beside it. A real glass needn't diffuse by vacancies, which can close up, above all when it's warm.", "method": "Plane-wave PAW DFT in our DFT code, in neutral cells at the host's own lattice, with a Gaussian smearing of 0.1 eV and no vibrational terms. r²SCAN relaxed the atoms to about 0.025 eV/Å, and ran climbing-image elastic bands to 0.06, at the one k-point (¼, ¼, ¼) and without the program's default test that a top has only one unstable direction. Its energies are single points with a search for lower electronic states, on a shifted 2×2×2 mesh, with a smooth cutoff centred on 510 eV, and are extrapolated to no smearing. PBEsol and RPBE have the same structures, scaled to the host's volume in that functional, with no relaxation or search of their own, so a very low barrier can come out negative. They start from r²SCAN's state, or for a foreign guest from V to Ni afresh, with a moment on it.", "search": "The learned potential PET-MAD-S 1.6 tried 24 random vacancies, each with up to three of its nearest like atoms. 20 stayed open at both ends of a hop with a barrier, and each took its easiest such hop. r²SCAN ran 12 of them for the host's own atom, and these are among those that it confirmed. So they aren't a fair sample of all its sites, and probably favour that atom over a guest. A guest starts from that atom's band. The potential also relaxed three bowed paths for it, and r²SCAN ran the lowest that went another way, if that was about as low. Other neighbours' hops, and the vacancy's way back round the guest, weren't tried.", "definitions": "The substitution energy is that of exchanging a host atom for the guest, with both elements as reservoirs. It and the binding count from any lower state to which the host relaxed once its atom was put back (host_settled_by_eV). A vacancy's formation energy is against its own element too. The binding is positive where the guest makes the vacancy cheaper to form. The barrier is the path's top over its start. The activation over the host's own atom is the guest's barrier, less that atom's on the same hop and less the binding. An element's reference is its crystal, relaxed in each functional: hexagonal close-packed Hf; body-centred cubic Ta. A rate is (kT/h) exp(−barrier/kT), with that prefactor assumed, for a guest that is already at the start. It ignores the hop back, and so is no rate of diffusion. Neighbours lie within 0.45 Å of the sum of the two covalent radii. Charges and volumes are Bader's, and are null where the program warned of unstable basins at or beside the guest, and for Be, whose charges proved erratic. Moments are Hirshfeld's, and in a host that is otherwise no magnet a small one on the cell alone may be an artefact. atoms_near lists those within 3.6 Å of the guest, by their x, y and z from it in Å. band is at the one k-point, and gives each image's distance of the guest from its start in Å, and its energy in eV. Of the other bands, an unfinished one was usually stopped as too high, so its top is no saddle, and one to no well ends under 0.05 eV below its top. band's_warnings are the program's own codes. estimated_change_at_a_relaxed_volume_eV comes from the pressures and the bulk modulus, and isn't included in any value.", "lab_check": "This sort of host hasn't been checked. In metallic glasses, changes between guests in the main method's mean activation over the host's own atom missed those in measured activation energies of diffusion by 105% of their size.", "known_errors": "Sites differ, and one guest's barriers in one host scatter by a median 60% of their mean. A missed path leaves a barrier too high. Twice as many bowed paths from another seed moved 48 barriers by a mean of 0.000 eV (0.0% of their mean size). Going from the one k-point to the mesh moved 1309 barriers of voids and vacancies by a mean of 0.05 eV (5% of their mean size), and a 3×3×3 mesh then moved 16 voids' barriers by a mean of 0.02 eV (1% of their mean size). VASP's r²SCAN, on the same structures, differed from 23 barriers by a mean of 0.005 eV (0.5% of their mean size). The test of a top's order left 13 voids' barriers unchanged, 12 of them in metallic glasses. Three more, in trial cells of nitrides, gave no comparison, as the repeat found a lower start. No larger cell was tried.", "the_host": {"cells": "3 periodic cells with no surface, chosen from four or five for a low energy and no strong Bragg peak, though so small a cell can be partly ordered or demixed. Learned potentials quenched them from the melt (NEP89, under 1 GPa, at about 800 K/ps; PET-MAD-S 1.6 at about 400 K/ps). The learned PET-MAD-S 1.6 annealed each briefly and kept whichever of 440 or more local disturbances, swaps of unlike atoms among them, lowered it, and r²SCAN relaxed it to about zero stress. Such a glass can still settle further, and a deposited film can be more porous, less pure or crystalline.", "atoms_in_a_cell": {"C": 56, "Ta": 56}, "in_r²SCAN_without_spin": {"density_g_cm3": 13.17, "one_cell's_rough_bulk_modulus_GPa": 240, "states_at_the_Fermi_level_per_eV_and_atom": 0.29, "mean_Bader_charges_e": {"C": -1.66, "Ta": 1.66}}}, "over_the_hops": {"on_Ta_sites": {"substitution_energy_eV": {"count": 4, "mean": {"r²SCAN": -0.62, "PBEsol": -0.56, "RPBE": -0.52}, "r²SCAN's_range": [-0.74, -0.51], "r²SCAN's_standard_error": 0.05, "methods'_agreement_beyond_0.05_eV": {"on_each_member's_sign": {"agree": 4, "disagree": 0}, "on_each_pair's_order": {"agree": 5, "disagree": 0, "too_close_to_tell": 1}}}, "binding_to_the_vacancy_eV": {"count": 4, "mean": {"r²SCAN": 0.29, "PBEsol": 0.25, "RPBE": 0.26}, "r²SCAN's_range": [0.07, 0.43], "r²SCAN's_standard_error": 0.08, "methods'_agreement_beyond_0.05_eV": {"on_each_member's_sign": {"agree": 4, "disagree": 0}, "on_each_pair's_order": {"agree": 5, "disagree": 0, "too_close_to_tell": 1}}}, "barrier_eV": {"count": 4, "mean": {"r²SCAN": 1.09, "PBEsol": 1.13, "RPBE": 1.05}, "r²SCAN's_range": [0.6, 1.53], "r²SCAN's_standard_error": 0.2, "methods'_agreement_beyond_0.05_eV": {"on_each_member's_sign": {"agree": 4, "disagree": 0}, "on_each_pair's_order": {"agree": 6, "disagree": 0}}}, "activation_over_the_host's_own_atom_eV": {"count": 4, "mean": {"r²SCAN": -0.63, "PBEsol": -0.61, "RPBE": -0.59}, "r²SCAN's_range": [-0.98, -0.27], "r²SCAN's_standard_error": 0.15, "methods'_agreement_beyond_0.05_eV": {"on_each_member's_sign": {"agree": 4, "disagree": 0}, "on_each_pair's_order": {"agree": 6, "disagree": 0}}}}}, "hops": [{"hop": 1, "cell": 1, "between_sites_of": "Ta", "barrier_eV": {"r²SCAN": 0.6, "PBEsol": 0.74, "RPBE": 0.66}, "end_over_start_eV": {"r²SCAN": 0.04, "PBEsol": 0.16, "RPBE": 0.09}, "substitution_energy_eV": {"r²SCAN": -0.63, "PBEsol": -0.57, "RPBE": -0.54}, "binding_to_the_vacancy_eV": {"r²SCAN": 0.25, "PBEsol": 0.24, "RPBE": 0.21}, "activation_over_the_host's_own_atom_eV": {"r²SCAN": -0.6, "PBEsol": -0.56, "RPBE": -0.55}, "barrier_of_the_host's_own_atom_eV": {"r²SCAN": 0.95, "PBEsol": 1.05, "RPBE": 0.99}, "log10_of_the_hop's_rate_per_s": {"100 °C": {"r²SCAN": 4.8, "PBEsol": 2.9, "RPBE": 4.0, "spread": 1.9}, "400 °C": {"r²SCAN": 8.7, "PBEsol": 7.6, "RPBE": 8.2, "spread": 1.1}}, "in_r²SCAN": {"with_no_vacancy": {"distance_from_the_site_Å": 0.1, "neighbours": {"C": {"count": 5, "shortest_Å": 2.24, "mean_Å": 2.39}, "Ta": {"count": 11, "shortest_Å": 2.91, "mean_Å": 3.23}}, "charge_e": 1.68, "volume_Å³": 13.1, "moment_μB": 0.0}, "at_the_start": {"neighbours": {"C": {"count": 4, "shortest_Å": 2.07, "mean_Å": 2.29}, "Ta": {"count": 12, "shortest_Å": 3.17, "mean_Å": 3.4}}, "charge_e": 1.85, "volume_Å³": 13.8, "moment_μB": 0.0}, "at_the_top": {"neighbours": {"C": {"count": 6, "shortest_Å": 2.08, "mean_Å": 2.42}, "Ta": {"count": 8, "shortest_Å": 3.03, "mean_Å": 3.37}}, "charge_e": 2.07, "volume_Å³": 12.9, "moment_μB": 0.0, "atoms_near": "C 0.09 -0.59 1.99; C -0.18 -1.78 -1.12; C -1.16 1.08 -1.59; C 2.03 1.29 -0.65; C -2.09 0.05 -1.74; C -0.58 2.39 1.50; Ta 0.41 2.49 -1.69; C -2.91 -0.09 1.04; Ta -0.33 -0.43 -3.08; Ta 1.58 2.54 1.04; C -0.39 3.15 0.29; Ta 0.13 1.15 3.09; Ta -1.86 -1.06 2.60"}, "moving_most_across_the_top": "the guest", "at_the_end": {"neighbours": {"C": {"count": 6, "shortest_Å": 2.12, "mean_Å": 2.31}, "Ta": {"count": 9, "shortest_Å": 2.98, "mean_Å": 3.33}}, "charge_e": 2.06, "volume_Å³": 12.2, "moment_μB": 0.0}, "jump_Å": 2.32, "neighbours_left_behind": 9, "other_atoms_that_moved_over_1_Å": [], "band": [[0.0, 0.0], [0.2, 0.15], [0.7, 0.53], [1.2, 0.63], [1.6, 0.65], [2.0, 0.32], [2.3, 0.08]], "moved_with_spin": false, "rise_in_the_cell's_pressure_from_start_to_top_GPa": 0.85, "estimated_change_at_a_relaxed_volume_eV": {"barrier": 0.0}}}, {"hop": 2, "cell": 2, "between_sites_of": "Ta", "barrier_eV": {"r²SCAN": 1.28, "PBEsol": 1.29, "RPBE": 1.22}, "end_over_start_eV": {"r²SCAN": 0.48, "PBEsol": 0.79, "RPBE": 0.54}, "substitution_energy_eV": {"r²SCAN": -0.61, "PBEsol": -0.52, "RPBE": -0.48}, "binding_to_the_vacancy_eV": {"r²SCAN": 0.07, "PBEsol": 0.06, "RPBE": 0.08}, "activation_over_the_host's_own_atom_eV": {"r²SCAN": -0.27, "PBEsol": -0.25, "RPBE": -0.28}, "barrier_of_the_host's_own_atom_eV": {"r²SCAN": 1.48, "PBEsol": 1.48, "RPBE": 1.42}, "vacancy's_formation_energy_with_no_guest_eV": {"r²SCAN": 2.58, "PBEsol": 2.63, "RPBE": 2.32}, "log10_of_the_hop's_rate_per_s": {"100 °C": {"r²SCAN": -4.4, "PBEsol": -4.6, "RPBE": -3.7, "spread": 0.9}, "400 °C": {"r²SCAN": 3.6, "PBEsol": 3.5, "RPBE": 4.0, "spread": 0.5}}, "in_r²SCAN": {"with_no_vacancy": {"distance_from_the_site_Å": 0.2, "neighbours": {"C": {"count": 7, "shortest_Å": 2.22, "mean_Å": 2.49}, "Ta": {"count": 11, "shortest_Å": 2.84, "mean_Å": 3.21}}, "charge_e": 1.81, "volume_Å³": 11.9, "moment_μB": 0.0}, "at_the_start": {"neighbours": {"C": {"count": 5, "shortest_Å": 2.19, "mean_Å": 2.31}, "Ta": {"count": 9, "shortest_Å": 3.01, "mean_Å": 3.17}}, "charge_e": 1.9, "volume_Å³": 12.2, "moment_μB": 0.0}, "at_the_top": {"neighbours": {"C": {"count": 6, "shortest_Å": 2.15, "mean_Å": 2.43}, "Ta": {"count": 10, "shortest_Å": 2.81, "mean_Å": 3.34}}, "charge_e": 1.97, "volume_Å³": 12.5, "moment_μB": 0.0}, "moving_most_across_the_top": "the guest", "at_the_end": {"neighbours": {"C": {"count": 5, "shortest_Å": 2.18, "mean_Å": 2.25}, "Ta": {"count": 9, "shortest_Å": 2.89, "mean_Å": 3.25}}, "charge_e": 1.99, "volume_Å³": 12.1, "moment_μB": 0.0}, "jump_Å": 2.02, "neighbours_left_behind": 7, "other_atoms_that_moved_over_1_Å": [], "band": [[0.0, 0.0], [0.2, 0.29], [0.7, 1.03], [1.2, 1.24], [1.6, 1.0], [1.9, 0.66], [1.9, 0.58], [1.9, 0.81], [2.0, 0.56]], "moved_with_spin": false, "rise_in_the_cell's_pressure_from_start_to_top_GPa": 0.48, "estimated_change_at_a_relaxed_volume_eV": {"barrier": 0.02}}}, {"hop": 3, "cell": 2, "between_sites_of": "Ta", "doubts": ["Some of these results are doubtful; see the notes after them."], "barrier_eV": {"r²SCAN": 0.94, "PBEsol": 0.88, "RPBE": 0.86}, "substitution_energy_eV": {"r²SCAN": -0.51, "PBEsol": -0.46, "RPBE": -0.41}, "binding_to_the_vacancy_eV": {"r²SCAN": 0.43, "PBEsol": 0.35, "RPBE": 0.37}, "activation_over_the_host's_own_atom_eV": {"r²SCAN": -0.98, "PBEsol": -0.94, "RPBE": -0.91}, "barrier_of_the_host's_own_atom_eV": {"r²SCAN": 1.49, "PBEsol": 1.47, "RPBE": 1.4}, "vacancy's_formation_energy_with_no_guest_eV": {"PBEsol": 3.8, "RPBE": 3.34}, "log10_of_the_hop's_rate_per_s": {"100 °C": {"r²SCAN": 0.2, "PBEsol": 1.0, "RPBE": 1.2, "spread": 1.0}, "400 °C": {"r²SCAN": 6.1, "PBEsol": 6.6, "RPBE": 6.7, "spread": 0.6}}, "in_r²SCAN": {"with_no_vacancy": {"distance_from_the_site_Å": 0.1, "neighbours": {"C": {"count": 5, "shortest_Å": 2.22, "mean_Å": 2.28}, "Ta": {"count": 10, "shortest_Å": 2.89, "mean_Å": 3.22}}, "charge_e": 1.88, "volume_Å³": 12.1, "moment_μB": 0.0}, "at_the_start": {"neighbours": {"C": {"count": 6, "shortest_Å": 2.19, "mean_Å": 2.39}, "Ta": {"count": 9, "shortest_Å": 3.01, "mean_Å": 3.27}}, "charge_e": 2.05, "volume_Å³": 12.6, "moment_μB": 0.0, "atoms_near": "C 1.50 -1.56 0.34; C -1.29 -1.20 1.34; C -0.59 1.31 -1.79; C -1.43 1.53 1.13; C -0.71 -1.82 -1.53; C 1.29 1.17 2.14; Ta -2.07 -0.29 -2.16; Ta -0.94 0.36 2.94; Ta -3.06 0.25 0.51; Ta 0.97 2.68 -1.50; Ta 0.89 -3.06 -0.84; Ta 0.63 -2.52 2.15; Ta -1.90 -2.79 0.07; C 2.73 1.51 -1.42; Ta -2.00 2.71 -0.69; C 1.90 0.18 2.88; C -2.54 -1.18 2.07; Ta 0.22 3.05 1.75"}, "at_the_top": {"neighbours": {"C": {"count": 5, "shortest_Å": 2.12, "mean_Å": 2.41}, "Ta": {"count": 8, "shortest_Å": 2.94, "mean_Å": 3.46}}, "charge_e": 2.08, "volume_Å³": 13.9, "moment_μB": 0.0, "atoms_near": "C 0.11 -2.11 0.16; C 1.26 1.10 -1.38; C 0.43 0.93 1.99; C -1.87 0.83 -1.79; C 0.61 -0.31 2.73; Ta -0.49 2.37 -1.67; C -2.69 1.08 1.15; Ta -1.67 -0.11 2.66; C 2.99 -1.06 0.72; Ta -1.24 2.75 1.72; Ta 1.69 2.74 1.37; Ta 1.97 -2.90 0.47"}, "moving_most_across_the_top": "the guest", "jump_Å": 2.47, "neighbours_left_behind": 10, "other_atoms_that_moved_over_1_Å": [], "band": [[0.0, 0.0], [0.1, 0.3], [0.1, 0.68], [0.2, 0.7], [0.5, 0.81], [0.9, 0.87], [1.4, 0.99], [2.0, 0.38], [2.5, -0.36], [2.5, 0.18], [2.5, 0.2]], "band's_warnings": ["neb_end_point"], "moved_with_spin": false, "rise_in_the_cell's_pressure_from_start_to_top_GPa": 0.16, "estimated_change_at_a_relaxed_volume_eV": {"barrier": 0.0}}, "notes_on_the_results": {"doubts": ["Between its ends the band dips 0.4 eV below both, so the barrier isn't that of leaving the lowest state on the way."]}}, {"hop": 4, "cell": 3, "between_sites_of": "Ta", "barrier_eV": {"r²SCAN": 1.53, "PBEsol": 1.61, "RPBE": 1.44}, "end_over_start_eV": {"r²SCAN": -0.71, "PBEsol": -0.77, "RPBE": -0.67}, "substitution_energy_eV": {"r²SCAN": -0.74, "PBEsol": -0.7, "RPBE": -0.66}, "binding_to_the_vacancy_eV": {"r²SCAN": 0.43, "PBEsol": 0.33, "RPBE": 0.37}, "activation_over_the_host's_own_atom_eV": {"r²SCAN": -0.66, "PBEsol": -0.68, "RPBE": -0.64}, "barrier_of_the_host's_own_atom_eV": {"r²SCAN": 1.77, "PBEsol": 1.96, "RPBE": 1.72}, "vacancy's_formation_energy_with_no_guest_eV": {"r²SCAN": 3.44, "PBEsol": 4.07, "RPBE": 3.24}, "log10_of_the_hop's_rate_per_s": {"100 °C": {"r²SCAN": -7.8, "PBEsol": -8.8, "RPBE": -6.6, "spread": 2.2}, "400 °C": {"r²SCAN": 1.7, "PBEsol": 1.1, "RPBE": 2.3, "spread": 1.2}}, "in_r²SCAN": {"with_no_vacancy": {"distance_from_the_site_Å": 0.1, "neighbours": {"C": {"count": 4, "shortest_Å": 2.26, "mean_Å": 2.33}, "Ta": {"count": 13, "shortest_Å": 3.04, "mean_Å": 3.31}}, "charge_e": 1.64, "volume_Å³": 14.0, "moment_μB": 0.0}, "at_the_start": {"neighbours": {"C": {"count": 5, "shortest_Å": 2.23, "mean_Å": 2.47}, "Ta": {"count": 12, "shortest_Å": 3.18, "mean_Å": 3.36}}, "charge_e": 1.75, "volume_Å³": 14.3, "moment_μB": 0.0}, "at_the_top": {"neighbours": {"C": {"count": 3, "shortest_Å": 2.12, "mean_Å": 2.32}, "Ta": {"count": 8, "shortest_Å": 2.93, "mean_Å": 3.28}}, "charge_e": 1.67, "volume_Å³": 16.2, "moment_μB": 0.0, "atoms_near": "C -1.70 0.79 0.99; C 0.78 -0.52 -2.01; C 0.55 -2.52 0.38; Ta 1.63 -1.40 2.00; Ta -1.24 -0.17 2.74; Ta 1.96 -2.08 -1.08; Ta -0.66 0.73 -2.94; Ta -2.45 2.17 -0.47; C -2.56 0.45 -2.04; C 1.51 2.45 -1.86; C 2.29 2.26 1.21; Ta 2.50 0.68 -2.35"}, "moving_most_across_the_top": "the guest", "at_the_end": {"neighbours": {"C": {"count": 6, "shortest_Å": 2.22, "mean_Å": 2.42}, "Ta": {"count": 12, "shortest_Å": 3.08, "mean_Å": 3.36}}, "charge_e": 2.02, "volume_Å³": 12.6, "moment_μB": 0.0}, "jump_Å": 2.74, "neighbours_left_behind": 10, "other_atoms_that_moved_over_1_Å": [], "band": [[0.0, 0.0], [0.6, 0.85], [1.1, 1.54], [1.6, 1.19], [2.2, 0.07], [2.6, -0.62], [2.7, -0.76], [2.7, -0.83]], "moved_with_spin": false, "rise_in_the_cell's_pressure_from_start_to_top_GPa": 0.76, "estimated_change_at_a_relaxed_volume_eV": {"barrier": -0.04}}}], "run_times": ["r²SCAN relaxations and elastic bands in our DFT code, for a hop into a vacancy, 4 runs (111 atoms): 25 to 54 s each on one H200.", "searches for lower electronic states, and single points in r²SCAN, PBEsol and RPBE, in our DFT code, 6 runs (111 to 112 atoms): 33 to 118 s each on one H200.", "a search for paths on the learned potential PET-MAD-S 1.6, 4 runs (111 atoms): 544 to 760 s each on 4 vCPUs (AMD EPYC).", "r²SCAN relaxations and elastic bands in our DFT code, for a hop into a vacancy, 4 runs (111 atoms): 34 to 47 s each on one H100.", "searches for lower electronic states, and single points in r²SCAN, PBEsol and RPBE, in our DFT code, 9 runs (111 to 112 atoms): 33 to 112 s each on one H100.", "r²SCAN relaxations in our DFT code, of a guest on the host's site, 4 runs (112 atoms): 204 to 356 s each on 8 vCPUs (Intel Xeon).", "r²SCAN relaxation of an element's crystal in our DFT code, 2 runs (1 to 2 atoms): 11 to 15 s each on 8 vCPUs (AMD EPYC).", "PBEsol relaxation of an element's crystal in our DFT code, 2 runs (1 to 2 atoms): 8 to 10 s each on 8 vCPUs (AMD EPYC).", "RPBE relaxation of an element's crystal in our DFT code, 2 runs (1 to 2 atoms): 9 to 11 s each on 8 vCPUs (AMD EPYC)."]}